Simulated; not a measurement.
{"formula": "CsAmPS4", "space_group": "P2_1/m", "property": "relaxed structure and formation energy", "method": {"name": "r²SCAN+rVV10", "program": "dft", "known_error": "On compounds of Pa to Cm in our tests, with or without rVV10, it missed over 50 measured formation enthalpies by 0.07 to 0.08 eV per atom and 147 volumes by 2.2% on average."}, "notes": ["DFT took every step of the relaxation. No distortion of lower symmetry was looked for, except any that an order of spins or orbitals brings, so the crystal may be unstable against one.", "The values with spin–orbit coupling rest on a further run, with no atom moved and the spins started along c. All the others leave it out. With Pa to Cm we haven't tested the coupling's effect on the formation energy against measurement, and it can differ much between functionals and between programs.", "The hull is built from a list of measured and predicted phases of these elements, in the same method. Most of those were relaxed by a learned potential and then loosely by DFT, which in a few left the potential's cell as it was.", "In our tests the cohesive energies of Th to Cm missed by up to 1 eV per atom.", "The density takes Am's mass number as 243.", "A label such as S1 counts that element's sites, in the structure's order.", "Nearly all the compounds of Am from which the hull is built are copies of like elements' compounds, so a missing competing phase is likelier than usual.", "A partly filled 5f shell has several states in r²SCAN, and a calculation can end in one that is up to 0.1 eV per atom above the lowest, with another gap and another ranking of the magnetic orders. In our tests against measurement, r²SCAN bound trivalent americium too weakly, by about 0.8 eV for each Am atom, and tetravalent by 0.4. So it can make americium divalent where it really isn't.", "The moments on americium are the spins alone, without the orbital moment. In trivalent americium, the usual kind, the orbital moment cancels the spin, so americium may really have no moment.", "Americium has no stable isotope, so this crystal is radioactive.", "Its two gaps alone don't show whether spin–orbit coupling has inverted the bands.", "With spin–orbit coupling a gap in r²SCAN+rVV10 is usually too narrow, unless the bands are inverted, so it needn't be nearer the real one than the gap without.", "r²SCAN+rVV10 can choose the wrong magnetic order, or give one to a crystal that really has none."], "caution": "Some of these results are doubtful; see the notes after them.", "values": {"formation_energy_eV_per_atom": -1.311, "energy_above_hull_meV_per_atom": 25, "cohesive_energy_eV_per_atom": 4.06, "band_gap_eV": 0.41, "gap_is_direct": false, "least_direct_gap_eV": 0.45, "density_g_per_cm3": 4.78, "volume_Å3_per_atom": 26.58, "magnetic_order": "ferromagnetic", "kind_of_order_is_decided_in_this_method": false, "net_moment_μB_per_formula_unit": 7.0, "formation_energy_with_spin_orbit_eV_per_atom": -1.287, "band_gap_with_spin_orbit_eV": 0.07, "dimensions_of_bonding": 3, "is_polar": false, "nearest_neighbours_Å": {"P–S": 2.03, "Am–S": 2.93, "Cs–S": 3.46}, "neighbours": {"Cs": "11 S at 3.46 to 4.20 Å", "Am": "9 S at 2.93 to 3.48 Å", "P": "4 S (1 at 2.03, 2 at 2.05 and 1 at 2.06 Å)", "S1": "1 P at 2.06 Å, 4 Am (1 at 2.96, 1 at 3.34 and 2 at 3.48 Å) and 1 Cs at 3.46 Å", "S2": "1 P at 2.03 Å, 1 Am at 2.93 Å and 4 Cs (2 at 3.49, 1 at 3.72 and 1 at 4.20 Å)", "S3": "1 P at 2.05 Å, 2 Am at 2.96 and 3.04 Å and 3 Cs (1 at 3.61, 1 at 3.67 and 1 at 4.11 Å)"}, "shortest_distances_of_other_pairs_Å": {"Am–P": 3.26, "Cs–P": 3.91}, "lowest_mixture_of_other_formulas": [{"formula": "Cs3AmP2S8", "space_group": "P2_1/c", "share_of_atoms": 0.581, "formation_energy_eV_per_atom": -1.223, "structure_is_by_analogy": true}, {"formula": "CsAmP2S7", "space_group": "P2_1/c", "share_of_atoms": 0.203, "formation_energy_eV_per_atom": -0.99, "structure_is_by_analogy": true}, {"formula": "Am3S4", "space_group": "I-43d", "share_of_atoms": 0.194, "formation_energy_eV_per_atom": -2.194, "structure_is_by_analogy": true}, {"formula": "P", "share_of_atoms": 0.023}], "energy_above_that_mixture_meV_per_atom": 25}, "structure": {"cell": {"a": 6.188, "b": 6.717, "c": 9.612, "beta": 111.31}, "sites": [["Cs", "2e", 0.1806, 0.25, 0.4148], ["Am", "2e", 0.2905, 0.25, 0.969], ["P", "2e", 0.674, 0.25, 0.8094], ["S", "2e", 0.8597, 0.25, 0.0357], ["S", "2e", 0.8847, 0.25, 0.6898], ["S", "4f", 0.466, 0.0022, 0.7674]], "relaxed_in": "r²SCAN+rVV10", "before_relaxation": {"source": "a guess, made by putting other elements into another crystal's structure, with its cell estimated from like compounds, by learned potentials and a fit to DFT's volumes", "space_group": "P2_1/m", "cell": {"a": 6.55, "b": 6.761, "c": 9.477, "beta": 107.85}, "sites": [["Cs", "2e", 0.229, 0.25, 0.4321], ["Am", "2e", 0.2707, 0.25, 0.9607], ["P", "2e", 0.6977, 0.25, 0.8248], ["S", "2e", 0.8689, 0.25, 0.044], ["S", "2e", 0.8923, 0.25, 0.6946], ["S", "4f", 0.4997, 0.0093, 0.7849]]}}, "notes_on_the_results": {"notes": ["Another state ties with parallel spins, which are shown by convention.", "Through its 9 S, Am shares faces with 2 Am and 1 P, edges with 2 Am and 3 P, and corners with 4 Am. Through its 4 S, P shares a face with 1 Am, and edges with 3 Am. That count leaves out Cs.", "The formation energy is relative to bcc Cs, double hcp Am (antiferromagnetic in r²SCAN+rVV10, unlike the real metal), black P (measured enthalpies usually start from red P or else from white P, which lies higher) and orthorhombic S₈.", "Another structure of this formula, one built by analogy with a form of CsBaPS₄, in space group Pnma, lies 25 meV per atom above the crystal.", "The magnetic order is undecided, since the lowest states are too close to rank with confidence.", "The band gap runs from the top of the valence bands at Γ in the majority spin to the bottom of the conduction bands at the zone-boundary point k = (0.5, 0, 0) in the other. The least direct gap within one spin lies at the zone-boundary point k = (0.5, 0, 0). r²SCAN puts the filled 5f levels of americium too high and the empty ones too low, so the real gap may be much wider than r²SCAN's. Here k is in the reciprocal axes of the conventional cell."]}, "run_times": {"relaxation_and_ground_state": ["r²SCAN+rVV10 single point (14 atoms, 24 k-points, spin-polarised): 86 s on 4 vCPUs (Intel Xeon).", "r²SCAN+rVV10 single point, 27 runs (spin-polarised): from 14 s (28 atoms, 18 k-points, light settings) to 2.4 min (28 atoms, 48 k-points, light settings) on 16 vCPUs, summing to 19 min.", "r²SCAN+rVV10 relaxation, 4 runs (spin-polarised): from 58 s (14 atoms, 60 k-points, 2 steps) to 7.6 min (14 atoms, 54 k-points, 12 steps) on 16 vCPUs, summing to 13 min.", "r²SCAN+rVV10 single point with band energies, 4 runs (14 atoms, spin-polarised): from 42 s (120 k-points, bands at 135 k-points) to 54 s (120 k-points, bands at 21 k-points) on 16 vCPUs, summing to 3.2 min.", "r²SCAN+rVV10+SOC single point with band energies, 2 runs (14 atoms, 36 k-points): 3.2 min (bands at 18 k-points) and 13 min (with a search for the band edges over many further k-points) on 16 vCPUs (Intel Xeon).", "Together these used 14 vCPU-hours."]}}